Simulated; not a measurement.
{"formula": "KNO3", "space_group": "R3m", "property": "dielectric response", "method": {"name": "r²SCAN perturbation theory, at 0 K", "program": "dft", "known_error": "In our tests against measurements, in r²SCAN, electronic permittivities of main-group and closed-shell compounds were typically 4% too high (65 crystals), and static ones under 20 were 4% off (85, mostly measured at room temperature)."}, "notes": ["The indices and the reflectance, at normal incidence, hold well below the gap and above the vibrations, and the polarisability is by Clausius and Mossotti's relation. A single permittivity is a mean over directions, and the single index and the reflectance follow from the mean electronic permittivity. The principal indices are listed lowest first, and the birefringence is their spread.", "Tensors have x along a and y in the plane of a and b, and a Born tensor is that of the atom at its site's listed position, with a row for each direction of the field.", "The listed frequencies are harmonic, at Γ and transverse, with each degenerate set given once. Stability away from Γ wasn't calculated.", "The static permittivity is for a cell that keeps its shape, so it leaves out any part from a piezoelectric strain.", "The remaining notes are on the crystal's structure and ground state.", "The gap in r²SCAN is typically 20 to 30% too narrow, by our tests."], "values": {"static_permittivity": 4.36, "electronic_permittivity": 2.17, "ionic_permittivity": 2.19, "refractive_index": 1.47, "principal_refractive_indices": [1.337, 1.537, 1.537], "birefringence": 0.2, "reflectance_below_the_gap": 0.037, "electronic_polarisability_Å3_per_formula_unit": 5.06, "static_permittivity_tensor": [[4.63, 0, 0], [0, 4.63, 0], [0, 0, 3.81]], "electronic_permittivity_tensor": [[2.36, 0, 0], [0, 2.36, 0], [0, 0, 1.79]], "born_charges_e": [{"site": "K", "mean": 1.2, "tensor": [[1.25, 0, 0], [0, 1.25, 0], [0, 0, 1.09]]}, {"site": "N", "mean": 1.92, "tensor": [[2.81, 0, 0], [0, 2.81, 0], [0, 0, 0.13]]}, {"site": "O", "mean": -1.04, "tensor": [[-1.64, 0.5, -0.02], [0.5, -1.06, 0.01], [-0.02, 0.01, -0.41]]}], "infrared_active_frequencies_cm-1": [127, 138, 160, 724, 833, 1080, 1373], "permittivity_that_each_adds": [0.67, 0.33, 0.96, 0.0, 0.0, 0.0, 0.22], "other_optical_frequencies_cm-1": [122], "highest_polar_longitudinal_frequency_cm-1": 1465}, "measured": ["Measured on KNO3 (Pnma): refractive index 1.335 (at 589 nm, lower of two listed indices).", "Measured on KNO3 (niter, Pnma): size of the birefringence 0.172 (single crystal, at 589 nm).", "Measured on KNO3 (orthorhombic nitre, Pnma): size of the birefringence 0.17 (at 589 nm).", "Measured on KNO3 (Pnma): static permittivity 5 (293 K).", "Measured on KNO3 (Pnma): static permittivity 5 (298 K, at 60 MHz).", "Measured on KNO3 (Pnma): static permittivity 4.37 (powder, 293 K, radio-frequency dielectric measurement)."], "structure": {"cell": {"a": 5.446, "c": 8.827}, "sites": [["K", "3a", 0, 0, 0], ["N", "3a", 0, 0, 0.4362], ["O", "9b", 0.1329, 0.8671, 0.4348]], "relaxed_in": "r²SCAN", "starting_structure": "a measured one from the Crystallography Open Database"}, "ground_state": {"method": "r²SCAN", "program": "dft", "energy_above_hull_meV_per_atom": 0, "magnetic_order": "none"}, "notes_on_the_results": {"notes": ["Of the 2.19 that the ions add to the mean permittivity, 0.96 comes from the vibration at 160 cm⁻¹ (kinetic energy 47% K and 47% O), 0.67 from that at 127 cm⁻¹ (61% K and 30% O) and 0.33 from that at 138 cm⁻¹ (84% O and 14% K). The polar vibrations' mean frequency, weighted by what each adds and taken over inverse squares, is 150 cm⁻¹.", "The lowest optical vibration's kinetic energy is 100% O, and the highest one's 71% N and 29% O."]}, "run_times": {"this_property": ["r²SCAN DFPT Γ-point phonons, permittivity and Born charges with their ground state (5 atoms, 175 k-points, further k-points of its own for the field's response): 18 s on 4 vCPUs (AMD EPYC)."]}}